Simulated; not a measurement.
{"formula": "Zr3Co8Cu", "space_group": "R3m", "property": "magnetocrystalline anisotropy and orbital moments", "method": {"name": "r²SCAN with spin–orbit coupling, in the projected form, by second variation, summed by tetrahedra, without the spins' canting", "program": "dft", "known_error": "On 20 ferromagnetic metals in our tests, given their measured structures and orders, it had the measured easy direction for 16 and the anisotropy constant within a factor of two for 10, but another order can reverse its sign. r²SCAN has no unique form for spins that can tilt. On 60 random magnets with small cells, in the DFT code but with smearing, older PAW data and coarser k-meshes, the spin–orbit part in its multicollinear form, which we trust less, differed from the projected form's by a median of 21%, and had the other sign for 6."}, "notes": ["The anisotropy field is 2K/M, the magnetic hardness is √(K/μ₀M²), and the bound on the energy product is for a coercivity as large as that field.", "The anisotropy is for 0 K, and includes the dipolar energy. We haven't tested the orbital moments against measurements.", "An element's sites are numbered as they come in the structure.", "The remaining notes are on the crystal's structure and ground state.", "r²SCAN puts the magnetic metals Cr, Fe and Co too low in energy beside many of their compounds, so one that has been made can seem unstable, most of all where that element is among its competing phases.", "r²SCAN can give a metal moments that are too large, or that the real one lacks, and can choose the wrong order."], "values": {"anisotropy_constant_MJ_per_m3": 0.39, "anisotropy_energy_meV_per_magnetic_atom": 0.049, "easy_axis": "c", "direction_is_clear_of_the_k_point_error": true, "anisotropy_field_T": 1.4, "magnetic_hardness_parameter": 1.01, "bound_on_the_energy_product_kJ_per_m3": 97, "spin_magnetisation_T": 0.7, "orbital_moments_μB": {"spins along c": {"Zr1": -0.015, "Zr2": -0.018, "Zr3": -0.026, "Co1": 0.083, "Co2": 0.102, "Co3": 0.071, "Co4": 0.073, "Cu": 0.002}, "spins along a": {"Zr1": -0.017, "Zr2": -0.02, "Zr3": -0.025, "Co1": 0.075, "Co2": 0.077, "Co3": 0.08, "Co4": 0.078, "Cu": 0.002}}}, "structure": {"cell": {"a": 4.844, "c": 23.674}, "sites": [["Zr", "3a", 0, 0, 0], ["Zr", "3a", 0, 0, 0.1294], ["Zr", "3a", 0, 0, 0.5156], ["Co", "3a", 0, 0, 0.3173], ["Co", "3a", 0, 0, 0.8176], ["Co", "9b", 0.1667, 0.8333, 0.4001], ["Co", "9b", 0.1648, 0.8352, 0.9021], ["Cu", "3a", 0, 0, 0.6353]], "relaxed_in": "r²SCAN", "starting_structure": "a calculated one from the Alexandria database"}, "ground_state": {"method": "r²SCAN", "program": "dft", "energy_above_hull_meV_per_atom": 47, "magnetic_order": "ferromagnetic"}, "notes_on_the_results": {"notes": ["Spin–orbit coupling is added to the collinear state by second variation. In r²SCAN the spin moments within atomic spheres are Zr1 −0.32, Zr2 −0.36, Zr3 −0.36, Co1 1.71, Co2 1.51, Co3 1.55, Co4 1.47 μB. The magnetic atoms are taken to be those of Co1, Co2, Co3 and Co4.", "The easy axis is c. Spins at right angles to it, along a, cost 0.049 meV per magnetic atom more, so K = 0.393 MJ/m³, to within about 0.047 from the k-points and how they are summed.", "In meV per magnetic atom, the energy along a less that along c is made of +0.0368 from spin–orbit coupling in second variation with smearing, +0.0117 from removing the smearing and +0.0008 from the dipolar fields between the atoms (without a sample's shape). Half the change in each element's spin–orbit energy is Zr +0.0085, Co +0.0211, Cu +0.0046. That splits what two elements cause together equally between them, and would add up to the first part if second order were exact.", "Orbital moments are means over a site's atoms, projected on orthogonalised (Löwdin) atomic orbitals, in second variation, and positive where parallel to the atom's spin.", "The dipolar part is summed over the spin density of the run without spin–orbit coupling. It leaves out each atom's field on itself, taking an atom to be all the points that lie nearest to it.", "In its projected form, r²SCAN sees the spin density only along the direction that is being tested, so a tilt of the spins away from that direction has no exchange field. Symmetry lets the spins cant when they lie along some of these directions. The projected form leaves out the energy of that canting, which can exceed the whole anisotropy, and reverse its sign.", "The finest k-mesh has 2,048 points. The directions' energies are summed on it by tetrahedra, which have no smearing but converge more slowly with the k-mesh. The density, the spin and orbital moments and the elements' shares have a Gaussian smearing of 0.1 eV. The PAW data and the cutoff, of 561 eV, are the defaults of the DFT code."]}, "run_times": {"this_property": ["r²SCAN single point (12 atoms, 256 k-points, spin-polarised): 42 s on 4 vCPUs (Intel Xeon).", "NumPy and SciPy, dipolar sum over the spin density: 5 s on 4 vCPUs (Intel Xeon).", "r²SCAN single point with force-theorem magnetic anisotropy, continued from the converged state (12 atoms, 256 k-points, 2,048-point k-mesh for the non-self-consistent bands, spin-polarised): 6.7 min on 4 vCPUs (Intel Xeon).", "Together these used 30 vCPU-minutes."]}}